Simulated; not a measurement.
{"formula": "Ta2Cr3Ge", "space_group": "P6_3/mmc", "property": "plasma frequency and Fermi velocity", "method": {"name": "r²SCAN", "program": "The DFT code and BoltzTraP2 26.3.1", "known_error": "In our tests on 28 metals, its plasma frequencies missed the measured ones by 13% in the median and were mostly too high, most of all in the magnets Fe and FeSn, at 1.7 and 2.6 times the measured."}, "notes": ["BoltzTraP2 interpolated the bands from 280 irreducible k-points. The sums over the Fermi surface are at 300 K, without spin–orbit coupling. The plasma frequency is Drude's, unscreened. All electrons are taken to have one mean free path λ, which isn't calculated. Correlations that make electrons heavier are left out.", "The remaining notes are on the crystal's structure and ground state.", "r²SCAN puts the magnetic metals Cr, Fe and Co too low in energy beside many of their compounds, so one that has been made can seem unstable, most of all where that element is among its competing phases."], "values": {"plasma_frequency_eV": 2.65, "rms_fermi_velocity_1e5_m_per_s": 3.48, "resistivity_times_mean_free_path_1e-16_ohm_m2": 25.8, "lowest_plasma_frequency_eV": 2.56, "highest_plasma_frequency_eV": 2.69, "resistivity_times_mean_free_path_along_best_axis_1e-16_ohm_m2": 25.7, "resistivity_times_mean_free_path_along_worst_axis_1e-16_ohm_m2": 25.9}, "structure": {"cell": {"a": 4.862, "c": 8.145}, "sites": [["Ta", "4f", "1/3", "2/3", 0.0667], ["Cr", "6h", 0.8251, 0.6502, 0.25], ["Ge", "2a", 0, 0, 0]], "relaxed_in": "r²SCAN", "starting_structure": "a calculated one from the Open Quantum Materials Database"}, "ground_state": {"method": "r²SCAN", "program": "dft", "energy_above_hull_meV_per_atom": 34, "magnetic_order": "none"}, "notes_on_the_results": {"notes": ["The plasma frequency is 2.69 eV in the ab plane and 2.56 along c, with a root mean square of 2.65. On their own k-mesh, these sums have 0.31 states per eV and atom at the Fermi level.", "The resistivity times λ is 25.9 × 10⁻¹⁶ Ω m² in the ab plane and 25.7 along c, with a harmonic mean of 25.8."]}, "run_times": {"this_property": ["r²SCAN single point with band energies (12 atoms, 320 k-points, bands at 56 k-points): 19 s on 4 vCPUs (AMD EPYC).", "r²SCAN single point with band energies, 4 runs (12 atoms, 320 k-points): from 8 s (bands at 120 k-points) to 23 s (bands at 320 k-points) on 16 vCPUs (AMD EPYC), summing to 63 s.", "BoltzTraP2, band interpolation and Boltzmann transport, 3 runs (12 atoms, 6 bands): from 3 s (56 irreducible k-points) to 4 s (120 irreducible k-points) on 4 vCPUs (AMD EPYC), summing to 10 s.", "Together these used 19 vCPU-minutes."]}}